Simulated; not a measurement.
{"series": "Responses to fields and strains: AlN with n Lu on cation sites, in a cell of 48 formula units, as a film at +1% strain", "what_changes": "the number n", "about": "These values are gathered from the members' own records, and the series may have further members that aren't given here. A pair of members is compared in the methods that have both. The methods disagree on it if two put it in opposite orders, each by more than any stated margin, and it's otherwise too close to tell if one is within that margin. Signs are counted likewise. A percentage is null where the mean size is within the margin. Agreement between methods doesn't show that they're right.", "quantities": [{"quantity": "the wurtzite phase's static permittivity along c", "methods_and_checks": ["DFT, for one domain at 0 K, from structures that the learned potential PET-MAD proposed. Each functional has its own relaxations. Against measurements, the static permittivity of stress-free cells in r²SCAN+rVV10 had errors of −35 to +15% (9 values) in AlN and its alloys."], "members": [{"member": "n = 0 (Al48N48)", "r²SCAN+rVV10": 9.34, "r²SCAN": 9.35, "PBEsol": 10.02, "LDA": 9.75}, {"member": "n = 4 (Al44Lu4N48)", "r²SCAN+rVV10": 10.21, "r²SCAN": 10.23, "PBEsol": 10.94, "LDA": 10.66}, {"member": "n = 8 (Al40Lu8N48)", "r²SCAN+rVV10": 11.08, "r²SCAN": 11.1, "PBEsol": 11.85, "LDA": 11.57}, {"member": "n = 16 (Al32Lu16N48)", "r²SCAN+rVV10": 12.77, "r²SCAN": 12.79, "PBEsol": 13.64, "LDA": 13.35}], "agreement": {"margin": 0.05, "all methods": {"on_each_member's_sign": {"agree": 4, "disagree": 0}, "on_each_pair's_order": {"agree": 6, "disagree": 0}}, "r²SCAN against r²SCAN+rVV10": {"on_each_member's_sign": {"agree": 4, "disagree": 0}, "on_each_pair's_order": {"agree": 6, "disagree": 0}, "mean_difference": 0.0175, "mean_absolute_difference_as_percent_of_the_mean_size": 0.2, "mean_absolute_difference_in_changes_between_members_as_percent_of_their_mean_size": 0.3}, "PBEsol against r²SCAN+rVV10": {"on_each_member's_sign": {"agree": 4, "disagree": 0}, "on_each_pair's_order": {"agree": 6, "disagree": 0}, "mean_difference": 0.762, "mean_absolute_difference_as_percent_of_the_mean_size": 7.0, "mean_absolute_difference_in_changes_between_members_as_percent_of_their_mean_size": 5.5}, "LDA against r²SCAN+rVV10": {"on_each_member's_sign": {"agree": 4, "disagree": 0}, "on_each_pair's_order": {"agree": 6, "disagree": 0}, "mean_difference": 0.482, "mean_absolute_difference_as_percent_of_the_mean_size": 4.4, "mean_absolute_difference_in_changes_between_members_as_percent_of_their_mean_size": 4.9}}}, {"quantity": "the wurtzite phase's e33, in C/m²", "methods_and_checks": ["DFT, for one domain at 0 K, from structures that the learned potential PET-MAD proposed. Each functional has its own relaxations. Against measurements, the constants e of stress-free cells in r²SCAN+rVV10 had errors of −13 to +24% (14 values) in AlN and its alloys."], "members": [{"member": "n = 0 (Al48N48)", "r²SCAN+rVV10": 1.69, "r²SCAN": 1.65, "PBEsol": 1.78, "LDA": 1.84}, {"member": "n = 4 (Al44Lu4N48)", "r²SCAN+rVV10": 1.92, "r²SCAN": 1.87, "PBEsol": 2.02, "LDA": 2.09}, {"member": "n = 8 (Al40Lu8N48)", "r²SCAN+rVV10": 2.09, "r²SCAN": 2.04, "PBEsol": 2.2, "LDA": 2.29}, {"member": "n = 16 (Al32Lu16N48)", "r²SCAN+rVV10": 2.43, "r²SCAN": 2.36, "PBEsol": 2.56, "LDA": 2.66}], "agreement": {"margin": 0.015, "all methods": {"on_each_member's_sign": {"agree": 4, "disagree": 0}, "on_each_pair's_order": {"agree": 6, "disagree": 0}}, "r²SCAN against r²SCAN+rVV10": {"on_each_member's_sign": {"agree": 4, "disagree": 0}, "on_each_pair's_order": {"agree": 6, "disagree": 0}, "mean_difference": -0.0525, "mean_absolute_difference_as_percent_of_the_mean_size": 2.6, "mean_absolute_difference_in_changes_between_members_as_percent_of_their_mean_size": 3.8}, "PBEsol against r²SCAN+rVV10": {"on_each_member's_sign": {"agree": 4, "disagree": 0}, "on_each_pair's_order": {"agree": 6, "disagree": 0}, "mean_difference": 0.108, "mean_absolute_difference_as_percent_of_the_mean_size": 5.3, "mean_absolute_difference_in_changes_between_members_as_percent_of_their_mean_size": 5.4}, "LDA against r²SCAN+rVV10": {"on_each_member's_sign": {"agree": 4, "disagree": 0}, "on_each_pair's_order": {"agree": 6, "disagree": 0}, "mean_difference": 0.188, "mean_absolute_difference_as_percent_of_the_mean_size": 9.2, "mean_absolute_difference_in_changes_between_members_as_percent_of_their_mean_size": 11.3}}}, {"quantity": "the wurtzite phase's d33 with its plane clamped, in pm/V", "methods_and_checks": ["DFT, for one domain at 0 K, from structures that the learned potential PET-MAD proposed. Each functional has its own relaxations. Against measurements, the constants d of stress-free cells in r²SCAN+rVV10 had errors of −22 to +28% (9 values) in AlN and its alloys."], "members": [{"member": "n = 0 (Al48N48)", "r²SCAN+rVV10": 4.78, "r²SCAN": 4.65, "PBEsol": 5.5, "LDA": 5.43}, {"member": "n = 4 (Al44Lu4N48)", "r²SCAN+rVV10": 6.3, "r²SCAN": 6.12, "PBEsol": 7.27, "LDA": 7.22}, {"member": "n = 8 (Al40Lu8N48)", "r²SCAN+rVV10": 7.78, "r²SCAN": 7.56, "PBEsol": 9.03, "LDA": 9.01}, {"member": "n = 16 (Al32Lu16N48)", "r²SCAN+rVV10": 11.48, "r²SCAN": 11.12, "PBEsol": 13.38, "LDA": 13.34}], "agreement": {"margin": 0.05, "all methods": {"on_each_member's_sign": {"agree": 4, "disagree": 0}, "on_each_pair's_order": {"agree": 6, "disagree": 0}}, "r²SCAN against r²SCAN+rVV10": {"on_each_member's_sign": {"agree": 4, "disagree": 0}, "on_each_pair's_order": {"agree": 6, "disagree": 0}, "mean_difference": -0.223, "mean_absolute_difference_as_percent_of_the_mean_size": 2.9, "mean_absolute_difference_in_changes_between_members_as_percent_of_their_mean_size": 3.4}, "PBEsol against r²SCAN+rVV10": {"on_each_member's_sign": {"agree": 4, "disagree": 0}, "on_each_pair's_order": {"agree": 6, "disagree": 0}, "mean_difference": 1.21, "mean_absolute_difference_as_percent_of_the_mean_size": 16.0, "mean_absolute_difference_in_changes_between_members_as_percent_of_their_mean_size": 17.7}, "LDA against r²SCAN+rVV10": {"on_each_member's_sign": {"agree": 4, "disagree": 0}, "on_each_pair's_order": {"agree": 6, "disagree": 0}, "mean_difference": 1.16, "mean_absolute_difference_as_percent_of_the_mean_size": 15.4, "mean_absolute_difference_in_changes_between_members_as_percent_of_their_mean_size": 18.3}}}, {"quantity": "the wurtzite phase's thickness coupling kt², in %", "methods_and_checks": ["DFT, for one domain at 0 K, from structures that the learned potential PET-MAD proposed. Each functional has its own relaxations. Against measurements, the coupling of stress-free cells in r²SCAN+rVV10 had errors of −4 to +94% (7 values) in AlN and its alloys."], "members": [{"member": "n = 0 (Al48N48)", "r²SCAN+rVV10": 8.9, "r²SCAN": 8.5, "PBEsol": 10.0, "LDA": 10.4}, {"member": "n = 4 (Al44Lu4N48)", "r²SCAN+rVV10": 11.8, "r²SCAN": 11.2, "PBEsol": 13.2, "LDA": 13.8}, {"member": "n = 8 (Al40Lu8N48)", "r²SCAN+rVV10": 14.2, "r²SCAN": 13.5, "PBEsol": 15.9, "LDA": 16.8}, {"member": "n = 16 (Al32Lu16N48)", "r²SCAN+rVV10": 19.8, "r²SCAN": 18.8, "PBEsol": 22.1, "LDA": 23.1}], "agreement": {"margin": 0.15, "all methods": {"on_each_member's_sign": {"agree": 4, "disagree": 0}, "on_each_pair's_order": {"agree": 6, "disagree": 0}}, "r²SCAN against r²SCAN+rVV10": {"on_each_member's_sign": {"agree": 4, "disagree": 0}, "on_each_pair's_order": {"agree": 6, "disagree": 0}, "mean_difference": -0.675, "mean_absolute_difference_as_percent_of_the_mean_size": 4.9, "mean_absolute_difference_in_changes_between_members_as_percent_of_their_mean_size": 5.4}, "PBEsol against r²SCAN+rVV10": {"on_each_member's_sign": {"agree": 4, "disagree": 0}, "on_each_pair's_order": {"agree": 6, "disagree": 0}, "mean_difference": 1.62, "mean_absolute_difference_as_percent_of_the_mean_size": 11.9, "mean_absolute_difference_in_changes_between_members_as_percent_of_their_mean_size": 11.1}, "LDA against r²SCAN+rVV10": {"on_each_member's_sign": {"agree": 4, "disagree": 0}, "on_each_pair's_order": {"agree": 6, "disagree": 0}, "mean_difference": 2.35, "mean_absolute_difference_as_percent_of_the_mean_size": 17.2, "mean_absolute_difference_in_changes_between_members_as_percent_of_their_mean_size": 17.1}}}, {"quantity": "the wurtzite phase's C33, in GPa", "methods_and_checks": ["DFT, for one domain at 0 K, from structures that the learned potential PET-MAD proposed. Each functional has its own relaxations. Against measurements, the stiffness of stress-free cells in r²SCAN+rVV10 had errors of −16 to +14% (19 values) in AlN and its alloys."], "members": [{"member": "n = 0 (Al48N48)", "r²SCAN+rVV10": 355.0, "r²SCAN": 355.0, "PBEsol": 325.0, "LDA": 340.0}, {"member": "n = 4 (Al44Lu4N48)", "r²SCAN+rVV10": 305.0, "r²SCAN": 306.0, "PBEsol": 278.0, "LDA": 290.0}, {"member": "n = 8 (Al40Lu8N48)", "r²SCAN+rVV10": 269.0, "r²SCAN": 269.0, "PBEsol": 244.0, "LDA": 254.0}, {"member": "n = 16 (Al32Lu16N48)", "r²SCAN+rVV10": 212.0, "r²SCAN": 213.0, "PBEsol": 191.0, "LDA": 199.0}], "agreement": {"margin": 1.5, "all methods": {"on_each_member's_sign": {"agree": 4, "disagree": 0}, "on_each_pair's_order": {"agree": 6, "disagree": 0}}, "r²SCAN against r²SCAN+rVV10": {"on_each_member's_sign": {"agree": 4, "disagree": 0}, "on_each_pair's_order": {"agree": 6, "disagree": 0}, "mean_difference": 0.5, "mean_absolute_difference_as_percent_of_the_mean_size": 0.2, "mean_absolute_difference_in_changes_between_members_as_percent_of_their_mean_size": 0.9}, "PBEsol against r²SCAN+rVV10": {"on_each_member's_sign": {"agree": 4, "disagree": 0}, "on_each_pair's_order": {"agree": 6, "disagree": 0}, "mean_difference": -25.8, "mean_absolute_difference_as_percent_of_the_mean_size": 9.0, "mean_absolute_difference_in_changes_between_members_as_percent_of_their_mean_size": 6.2}, "LDA against r²SCAN+rVV10": {"on_each_member's_sign": {"agree": 4, "disagree": 0}, "on_each_pair's_order": {"agree": 6, "disagree": 0}, "mean_difference": -14.5, "mean_absolute_difference_as_percent_of_the_mean_size": 5.1, "mean_absolute_difference_in_changes_between_members_as_percent_of_their_mean_size": 1.3}}}]}